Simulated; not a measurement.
{"formula": "NiCo8S8", "space_group": "Fm-3m", "property": "optical response and colour of a metal", "method": {"name": "r²SCAN", "program": "dft", "known_error": "In our tests on 21 metals, its reflectance near 633 nm missed the measured one by 4 percentage points in the median, but by 19 to 28 in copper, TiN and AuAl₂, and in an earlier test by 38 in VN."}, "notes": ["The spectrum is that of independent particles, without local fields or spin–orbit coupling. The free electrons' damping isn't calculated, but taken as 0.1 eV. The transitions between bands are smeared by 0.1 eV, and their lifetimes, which would smooth peaks and dips, are left out.", "A reflectance is a flat surface's at normal incidence, and the colour is that of its mirror reflection in daylight. They and ε are means over polarisations. The film is free-standing and has that mean ε, and the sunlight is AM1.5G. The sphere is far smaller than the wavelength, and a value for a range is a mean over photon energy. The dip is the lowest clear local minimum from 390 to 750 nm, and its place is only rough.", "These are the figures of the magnetic order that is given, and can change much with that order. The plasma energy and colour can be far off if the moments are false. Its magnetic order, with its orbitals, has less symmetry than the structure, and so adds to any difference between polarisations. Domains, or warmth, would average that part out.", "The lowest plasmon is taken as the first energy at which ε₁ rises through zero with an ε₂ under 2, or under 5 if that zero is sharp. The strongest peak of energy loss can lie far higher."], "caution": "The crystal's structure or ground state is in some doubt; see the notes after the results.", "structure": {"cell": {"a": 9.811}, "sites": [["Ni", "4a", 0, 0, 0], ["Co", "32f", 0.3737, 0.3737, 0.3737], ["S", "8c", 0.25, 0.25, 0.25], ["S", "24e", 0.2427, 0, 0]], "relaxed_in": "r²SCAN", "starting_structure": "a calculated one from the Open Quantum Materials Database"}, "values": {"unscreened_plasma_energy_of_free_electrons_eV": 2.3, "lowest_plasmon_eV": 4.44, "interband_onset_eV": null, "width_of_clear_window_above_plasmon_eV": 0.0, "reflectance_percent": {"450 nm": 61, "550 nm": 63, "633 nm": 56, "650 nm": 55}, "permittivity_at_633_nm": {"ε1": 1.3, "ε2": 24}, "dip_in_reflectance": {"wavelength_nm": 670, "reflectance_percent": 55}, "interband_ε2": {"0.5 eV": 49, "0.75 eV": 50, "1 eV": 47, "1.25 eV": 35, "1.5 eV": 26, "2 eV": 24, "3 eV": 7.6, "5 eV": 2.0}, "colour_CIELAB": {"L*": 83, "a*": -6, "b*": 0, "C*": 6}, "sunlight_absorbed_by_an_opaque_piece_percent": 40, "daylight_through_a_10_nm_film_percent": 18, "width_of_hyperbolic_range_eV": null, "absorption_of_a_small_sphere_in_water_um2_per_um3": {"400 to 700 nm": 19, "700 to 1350 nm": 4.8}, "mean_interband_ε2_from_800_to_2500_nm": 41}, "ground_state": {"method": "r²SCAN", "program": "dft", "energy_above_hull_meV_per_atom": 65, "magnetic_order": "antiferromagnetic", "kind_of_order_is_decided_in_this_method": false}, "notes_on_the_results": {"notes": ["The mean ε₁ first rises through zero at 0.26 eV, but with an ε₂ of 60 that is too damped to count as a plasmon. The lowest zero that is sharp, or has little loss, is the plasmon at 4.44 eV.", "Up to 8 eV, the mean ε₂ of the transitions between bands has local peaks of 51 at 0.8 eV and 7.3 at 5.7 eV. It is already over 1 at 0.3 eV, the lowest energy that is looked at, so no onset is given. It is over 1 at the plasmon, so no clear window, in which it would stay under 1, opens there.", "Between 0.5 and 5 eV, a small sphere of it in water absorbs with its most prominent peak at 4.11 eV, where its cross-section for each volume is 104 μm² per μm³ and ε is −1.7 + 3.2i. The sphere's plasmon needs ε₁ near −3.5 and a small ε₂.", "From 1.50 eV to 1.74 eV, ε₁ is negative for one polarisation and positive for another, and that is the widest of several such stretches. But to count as hyperbolic it has to be larger in size than ε₂ in both, and no such range is 0.05 eV wide. Within that stretch it comes nearest at 1.60 eV, where ε is −1.8 + 25i along a and 1.0 + 25i along b.", "The order of its spins splits polarisations that the structure makes alike, so its contrast between polarisations and any hyperbolic range may owe something to that order, and aren't given as values.", "The remaining notes are on the crystal's structure and ground state.", "The magnetic order is undecided, since the lowest states are too close to rank with confidence. DFT often gives a metal weak moments that the real one lacks, so this one's may not be real."]}, "run_times": {"this_property": ["r²SCAN single point with independent-particle optics (17 atoms, 7×7×7 k-mesh, 222 bands, k·p interpolation between the k-points, spin-polarised): 2.3 min on 16 vCPUs (AMD EPYC)."]}}